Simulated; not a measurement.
{"formula": "Ta5Mn4Ni", "space_group": "P4/mmm", "property": "relaxed structure and formation energy", "method": {"name": "r²SCAN", "program": "our DFT code", "known_error": "On magnetic metals in our tests, it missed measured formation enthalpies by 0.08 eV per atom and volumes by 2% on average. Its competing phases and elements may have used any of our builds. Put on one zero, their energies agreed within 0.13 meV per atom in nine of ten, but about one magnetic run in fifty ended in another state."}, "notes": ["A learned potential took the relaxation's first steps, and DFT finished it. No distortion of lower symmetry was looked for, except any that an order of spins or orbitals brings, so the crystal may be unstable against one.", "The values with spin–orbit coupling rest on a further run, with no atom moved and the spins started along c. All the others leave it out. In our tests on six compounds, our DFT code and VASP differed by 0.01 eV per atom on average in the coupling's effect on the formation energy.", "The hull is built from a list of measured and predicted phases of these elements, in the same method. Most of those were relaxed by a learned potential and then loosely by DFT, which in a few left the potential's cell as it was.", "In our tests the cohesive energies of 22 transition metals missed by 0.4 eV per atom on average, and a compound carries its elements' errors in proportion.", "The states at the Fermi level are averaged over about 0.1 eV.", "A label such as Ta1 counts that element's sites, in the structure's order.", "The formation energy is relative to bcc Ta, antiferromagnetic δ-Mn (lower in r²SCAN than its usual form) and ferromagnetic fcc Ni.", "Our list of phases has no other structure of this formula, so none was compared.", "r²SCAN can give a metal moments that are too large, or that the real one lacks, and can choose the wrong order."], "values": {"formation_energy_eV_per_atom": -0.106, "energy_above_hull_meV_per_atom": 60, "cohesive_energy_eV_per_atom": 5.84, "band_gap_eV": 0.0, "states_at_fermi_level_per_eV_per_atom": 0.49, "unenhanced_sommerfeld_coefficient_mJ_per_K2_per_mol_of_atoms": 1.16, "density_g_per_cm3": 13.88, "volume_Å3_per_atom": 14.16, "magnetic_order": "antiferromagnetic", "kind_of_order_is_decided_in_this_method": true, "net_moment_μB_per_formula_unit": 0.0, "formation_energy_with_spin_orbit_eV_per_atom": -0.119, "band_gap_with_spin_orbit_eV": 0.0, "states_at_fermi_level_with_spin_orbit_per_eV_per_atom": 0.46, "dimensions_of_bonding": 3, "is_polar": false, "nearest_neighbours_Å": {"Ta–Mn": 2.62, "Ta–Ni": 2.65}, "neighbours": {"Ta1": "8 Mn at 2.64 Å and 6 Ta (2 at 3.04 and 4 at 3.05 Å)", "Ta2": "8 Mn (4 at 2.64 and 4 at 2.65 Å) and 6 Ta (1 at 3.02, 1 at 3.04 and 4 at 3.05 Å)", "Ta3": "4 Mn at 2.62 Å, 4 Ni at 2.65 Å and 6 Ta (1 at 3.02, 4 at 3.05 and 1 at 3.07 Å)", "Mn1": "8 Ta at 2.64 Å and 6 Mn (1 at 3.04 and 5 at 3.05 Å)", "Mn2": "8 Ta (4 at 2.62 and 4 at 2.65 Å), 1 Ni at 3.02 Å and 5 Mn at 3.05 Å", "Ni": "8 Ta at 2.65 Å, 2 Mn at 3.02 Å and 4 Ni at 3.05 Å"}, "lowest_mixture_of_other_formulas": [{"formula": "TaMn", "space_group": "Pm-3m", "share_of_atoms": 0.733, "formation_energy_eV_per_atom": -0.131, "structure_is_by_analogy": true}, {"formula": "Ta2Ni", "space_group": "I4/mcm", "share_of_atoms": 0.2, "formation_energy_eV_per_atom": -0.253, "structure_is_from": "the Materials Project"}, {"formula": "MnNi", "space_group": "Pm-3m", "share_of_atoms": 0.067, "formation_energy_eV_per_atom": -0.292, "structure_is_from": "the Materials Project"}], "energy_above_that_mixture_meV_per_atom": 60}, "structure": {"cell": {"a": 3.054, "c": 15.179}, "sites": [["Ta", "1a", 0, 0, 0], ["Ta", "2g", 0, 0, 0.2], ["Ta", "2g", 0, 0, 0.3989], ["Mn", "2h", 0.5, 0.5, 0.1001], ["Mn", "2h", 0.5, 0.5, 0.3012], ["Ni", "1d", 0.5, 0.5, 0.5]], "relaxed_in": "r²SCAN", "before_relaxation": {"source": "a calculated one from the Alexandria database", "space_group": "P4/mmm", "cell": {"a": 3.066, "c": 15.329}, "sites": [["Ta", "1a", 0, 0, 0], ["Ta", "2g", 0, 0, 0.1993], ["Ta", "2g", 0, 0, 0.3979], ["Mn", "2h", 0.5, 0.5, 0.0996], ["Mn", "2h", 0.5, 0.5, 0.2997], ["Ni", "1d", 0.5, 0.5, 0.5]]}}, "run_times": {"relaxation_and_ground_state": ["The learned potential PET-OMat, first guess at the structure, which DFT may not use (10 atoms): 10 s on 4 vCPUs (AMD EPYC).", "Our DFT code, r²SCAN single point, 11 runs (10 atoms): from 14 s (256 k-points, light settings) to 50 s (256 k-points, spin-polarised, light settings) on 4 vCPUs (Intel Xeon), summing to 6.3 min.", "Our DFT code, r²SCAN single point, 13 runs (spin-polarised): from 8 s (20 atoms, 128 k-points, light settings) to 49 s (40 atoms, 64 k-points, light settings) on 16 vCPUs, summing to 5.2 min.", "Our DFT code, r²SCAN relaxation, 2 runs (10 atoms, spin-polarised): 16 s (288 k-points, 5 steps) and 43 s (256 k-points, 7 steps) on 16 vCPUs (Intel Xeon).", "Our DFT code, r²SCAN single point (10 atoms, 256 k-points, spin-polarised, light settings): 2.2 min on 4 vCPUs (Intel Xeon).", "Our DFT code, r²SCAN single point with band energies (20 atoms, 324 k-points, bands at 91 k-points, spin-polarised): 27 s on 16 vCPUs (AMD EPYC).", "Our DFT code, r²SCAN single point with density of states (20 atoms, 81 k-points, 648-point k-mesh for the density of states, spin-polarised): 48 s on 16 vCPUs (Intel Xeon).", "Our DFT code, r²SCAN+SOC single point with density of states (20 atoms, 81 k-points, 648-point k-mesh for the density of states): 72 s on 16 vCPUs (AMD EPYC).", "Together these used 2.9 vCPU-hours."]}}